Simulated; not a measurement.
{"formula": "Na2Pb3PaSe6", "space_group": "C2/m", "property": "refractive index and optical absorption", "method": {"name": "r²SCAN+rVV10 by independent particles, moved to HSE06's gap, without excitons, local fields, phonons or spin–orbit coupling", "program": "dft", "known_error": "In our test on PbTe, whose gap spin–orbit coupling nearly closes, this method falsely made it a solar cell of 28% efficiency."}, "notes": ["Spin–orbit coupling, which is left out, splits a partly filled f shell, and may change the gap and this spectrum markedly.", "The onsets share the error of HSE06's gap. We have no test on such magnets, and in our tests on four magnetic dioxides of actinides HSE06 missed the measured gap by 0.3 eV on average.", "Coordinates of k are in the reciprocal axes of the conventional cell.", "The remaining notes are on the crystal's structure and ground state.", "Few compounds of Pa have been made, so a missing competing phase is likelier than usual.", "A partly filled 5f shell has several states in r²SCAN, and a calculation can end in one that is up to 0.1 eV per atom above the lowest, with another gap and another ranking of the magnetic orders.", "r²SCAN puts the filled 5f levels of protactinium too high and the empty ones too low, so the real gap may be much wider than r²SCAN's.", "The ground state's two gaps alone don't show whether spin–orbit coupling has inverted the bands.", "With spin–orbit coupling a gap in r²SCAN+rVV10 is usually too narrow, unless the bands are inverted, so it needn't be nearer the real one than the gap without.", "r²SCAN+rVV10 can choose the wrong magnetic order, or give one to a crystal that really has none."], "caution": "Some of these results are doubtful; see the notes after them.", "values": {"refractive_index_at_long_wavelengths": 2.66, "electronic_permittivity": 7.05, "refractive_index_at_589_nm": 2.83, "refractive_index_at_589_nm_by_polarisation": {"along b": 2.78, "at 3° from a": 2.78, "nearly perpendicular to the ab plane": 2.92}, "birefringence_at_long_wavelengths": 0.109, "birefringence_at_589_nm": 0.139, "abbe_number": null, "onset_of_direct_absorption_at_1_per_μm_eV": 3.43, "onset_above_band_gap_eV": 1.19, "onset_of_direct_absorption_at_10_per_μm_eV": 4.06, "direct_absorption_at_589_nm_per_μm": 0, "efficiency_of_an_ideal_solar_cell_0.5_μm_thick_by_direct_absorption_percent": 6.2}, "structure": {"cell": {"a": 7.378, "b": 12.741, "c": 7.456, "beta": 108.88}, "sites": [["Na", "4g", 0, 0.1673, 0], ["Pb", "2c", 0, 0, 0.5], ["Pb", "4h", 0, 0.3341, 0.5], ["Pa", "2b", 0, 0.5, 0], ["Se", "4i", 0.2635, 0, 0.2442], ["Se", "8j", 0.2375, 0.3417, 0.2335]], "relaxed_in": "r²SCAN+rVV10", "starting_structure": "a calculated one from the Alexandria database"}, "ground_state": {"method": "r²SCAN+rVV10", "program": "dft", "energy_above_hull_meV_per_atom": 11, "magnetic_order": "ferromagnetic", "kind_of_order_is_decided_in_this_method": false}, "notes_on_the_results": {"notes": ["Spin–orbit coupling takes much of r²SCAN+rVV10's gap, so this spectrum, which lacks it, may be far from the real one.", "Every transition is moved up by 1.36 eV, which makes the least direct gap 2.24 eV, as in HSE06. That is also its band gap.", "The transition across r²SCAN+rVV10's least direct gap, at a point near k = (0.42, 0.01, −0.58), is forbidden or nearly so: its Kane energy 2|p|²/m is under 0.01 eV. The first transition at that point whose mean Kane energy is 1 eV or more lies 2.08 eV higher.", "Direct absorption that is under 1 per μm, but can still matter in a thick piece, begins at the least direct gap of 2.24 eV.", "Some polarisation reaches 1 per μm at 2.47 eV, but from 2.50 to 2.98 eV none does, and only at 3.51 eV do they all. The first polarisation lies nearly perpendicular to the ab plane and the last at 3° from a, 90° apart. In between, the strongest absorption falls back to 0.17 per μm, at 2.70 eV.", "Up to 9 eV, the mean ε₂, smoothed by 0.1 eV, has a peak of 19 at 5.4 eV.", "The mean index rises by 0.1269 from 656 to 486 nm, for an Abbe number of 14.4, which doesn't count, since the crystal absorbs at or near those wavelengths.", "Sunlight (AM1.5G) offers 10.0 mA/cm² above the band gap of 2.24 eV, of which a film 500 nm thick on a mirror, with no reflection at its front, absorbs 3.5. With only the radiative loss of a perfect absorber with that gap, a film's efficiency would be 6.2%. That is as uncertain as the absorption near the edge.", "The shift exceeds the gap that it corrects, so the strength of the absorption near the edge is uncertain. Where that absorption is strong, the index is uncertain too, even at long wavelengths. In a magnet one shift for all transitions is crude, and those within an ion's own shell, which colour many such crystals, are missing. With Pb and Pa, spin–orbit coupling could lower the edge by anything from almost nothing to about 1.2 eV, and no value from this spectrum is corrected for that. If p, d or f levels of Pb and Pa form a band edge, spin–orbit coupling mixes them, which can brighten a weak or forbidden transition, though not one that parity forbids, and can shrink the spread between polarisations. r²SCAN+rVV10 misplaces the f levels of Pa, so the transitions from or to them are unreliable.", "A weaker band lies below the main absorption, and the onset at 1 per μm may be either's.", "The remaining notes are on the crystal's structure and ground state.", "The ground state's moments on protactinium are the spins alone, without the orbital moments that spin–orbit coupling brings. The real moments on protactinium, and their order, may be quite different, or they may vanish.", "The magnetic order is undecided, since the lowest states are too close to rank with confidence. The spins lie 7.4 Å or more apart and hardly couple, so they would be paramagnetic at all but the lowest temperatures.", "The gap depends on the order: in r²SCAN+rVV10 and on the same k-points, another state, with opposed spins and no net moment, has a gap that is 0.11 eV wider."]}, "run_times": {"this_property": ["HSE06 single point with band energies, 2 runs (12 atoms, 3×3×3 k-mesh, bands at 10 k-points, spin-polarised): 6.5 to 8.0 min each on 16 vCPUs (Intel Xeon).", "PBEsol+U single point, 2 runs (12 atoms, 8 k-points, spin-polarised): 20 to 23 s each on 4 vCPUs (Intel Xeon).", "PBEsol+U search for the lowest filling of the orbitals (12 atoms, 8 k-points, spin-polarised, light settings): 18 s on 4 vCPUs (Intel Xeon).", "r²SCAN+rVV10 single point with independent-particle optics, 2 runs (12 atoms, 120 k-points, spin-polarised): 1.7 min (1 k-point for the optics, 31 empty bands) and 15 min (72 empty bands, k·p interpolation between the k-points) on 16 vCPUs (Intel Xeon).", "Together these used 8.4 vCPU-hours."]}}